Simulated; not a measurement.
{"property": "XPS core-level shifts at a defect", "host": "hafnon, HfSiO₄", "formula": "HfSiO4", "space_group": "I4_1/amd", "defect": "Si on a site of Hf", "symbol": "Si_Hf(-2)", "charge": -2, "series": ["Core-level shifts of the host's atoms around native defects in hafnon, HfSiO₄"], "method": "Every value is calculated by DFT, and not measured, in the plane-wave PAW program VASP 6.6.1. The cell has 180 sites, on a lattice from r²SCAN in our DFT code, with one mean-value k-point, a cutoff of 410 eV and the PAW files Hf_sv_GW, O and Si_GW. The start is the lowest state of this charge in an earlier search of many sites, shapes and spins, in r²SCAN and HSE06. Its relaxation is in the meta-GGA r²SCAN, as a closed shell. That state's bonds, charges and core levels are used to choose at most three atoms, within 5.5 Å of the defect. On that structure, r²SCAN, the screened hybrid HSE06 and the GGA PBEsol give each one's binding energy as the difference of two total energies (ΔSCF), without and with a whole core hole. Its electron leaves the cell, the valence electrons relax, and the atoms and the other core electrons are held. The hole has no spin, and there is no spin–orbit coupling. Such an energy holds a constant of the PAW file, so only its shift is given, from a reference in the same supercell. Our own code aligns each cell with the perfect one by its far atoms' core levels, and takes out the potential of a charged defect's images, as Kumagai and Oba's point charges (Phys. Rev. B 89, 195205) in the crystal's calculated static permittivity. Bader charges are from critic2, with the smooth valence density summed in the whole density's basins, so they can differ from all-electron ones. The warm-ups start from neutral atoms' density, which in a charged cell draws a harmless warning from VASP's mixer (BRMIX).", "definitions": "A positive shift is to a higher binding energy. It's that between two peaks of one sample, with one Fermi level, in the limit of few defects. A defect that moves the Fermi level also moves all the peaks together, which isn't counted. A charged defect's own potential is counted, with no screening by free carriers or by a nearby defect of the other sign. The initial-state part is from the Kohn–Sham core level in the ground state, and the screening part is the rest, which is negative where the electrons screen the hole better than at the reference. The final state is the one that an SCF with a closed shell reached, and there are no satellites, widths or intensities. Few atoms lie beside a dilute defect, so a shift doesn't show that its peak could be seen. A small v is a vacancy.", "lab_check": "This method missed its lab check, whose mark was a mean miss of 25%. On 36 shifts of a host's atom with one or two known bonds changed, r²SCAN's mean miss was 0.63 eV, or 56% of the measured shifts' mean size (59% in HSE06 and 52% in PBEsol). Of the 34 that were measured at 0.3 eV or more, it gave 33 the right sign and 1 almost no shift, but it gave the smaller shift of Si–H in silicon the wrong sign. All are lines of O, C, Si, Ge or As, so no metal's line was checked, and none was measured at a lone defect in a bulk crystal. They are of the same bond at a surface, at an interface or in a film, where its strain, screening and charge differ. Our shift was too large in 13 of the 14 where our defect was charged (mostly O–H), and too small in 15 of the 22 where it was neutral. On 6 shifts between two forms of a guest, mostly in heavily doped or implanted samples, r²SCAN's mean miss was 2.55 eV (89%), with every sign right. Most of that miss is from two shifts in SiO₂ between forms of opposite charge, which it made about 2.5 times too large.", "known_error": "In our tests in r²SCAN, a cell about twice as large moved 35 shifts at 16 charged defects by a mean 0.02 eV (1.5% of their mean size) and at most 0.08, and 12 shifts at 6 neutral ones by a mean 0.04 eV (6%) and at most 0.15, at a deep defect in silicon. A cutoff of 600 eV with harder PAW files for the light elements moved 20 shifts by a mean 0.01 eV (0.7%). Like atoms' core levels in the perfect cells differ by up to 0.04 eV, and mostly by under 0.01, so a shift of under 0.1 eV means little. Searching 61 defects again, with three times the random moves, found a lower state at 7 of their 183 stable charges (4%).", "notes": ["In our tests on a few gas molecules, the frozen core of this PAW file for Si made Si 2p shifts about 10% larger than all-electron ΔSCF's in PySCF with bonds to F or Cl, and about 20% with bonds to O."], "lines": [{"line": "Si 2p", "atom": "Si1", "which": "part of the defect itself, on no site of Si's own or sharing one", "neighbours_in_r²SCAN": "4 O at 1.89 to 2.44 Å", "Bader_charge_in_r²SCAN_e": 1.73, "against": "the line of Si in the perfect crystal", "shift_eV": {"r²SCAN": -1.71, "HSE06": -1.45, "PBEsol": -1.42}, "agreement_between_methods": "The three methods agree on the sign. They span 0.29 eV, or 19% of their mean size.", "parts_in_r²SCAN_eV": {"initial_state": -1.8, "screening": 0.09}, "alignment_and_images_included_in_r²SCAN_eV": -0.58, "reference_sites_in_r²SCAN": [{"neighbours": "4 O at 1.62 Å", "Bader_charge_e": 3.19}]}, {"line": "O 1s", "atom": "O3", "which": "the O whose bonds the defect changes most, or one of several such, which is on or near a site of its own, 1.9 Å from the nearest part of the defect", "neighbours_in_r²SCAN": "2 Si at 1.63 to 1.91 Å and 1 Hf at 2.22 Å", "Bader_charge_in_r²SCAN_e": -1.58, "against": "the line of O in the perfect crystal", "shift_eV": {"r²SCAN": -0.56, "HSE06": -0.61, "PBEsol": -0.57}, "agreement_between_methods": "The three methods agree on the sign. They span 0.05 eV, or 9% of their mean size.", "parts_in_r²SCAN_eV": {"initial_state": -0.43, "screening": -0.13}, "alignment_and_images_included_in_r²SCAN_eV": -0.57, "reference_sites_in_r²SCAN": [{"neighbours": "1 Si at 1.62 Å and 2 Hf at 2.12 to 2.26 Å", "Bader_charge_e": -1.48}]}, {"line": "O 1s", "atom": "O7", "which": "of the O at and around the defect, the one with the largest initial-state shift, which is on or near a site of its own, 2.6 Å from the nearest part of the defect", "neighbours_in_r²SCAN": "1 Si at 1.59 Å and 1 Hf at 2.06 Å", "Bader_charge_in_r²SCAN_e": -1.47, "against": "the line of O in the perfect crystal", "shift_eV": {"r²SCAN": -1.87, "HSE06": -1.88, "PBEsol": -1.76}, "agreement_between_methods": "The three methods agree on the sign. They span 0.12 eV, or 7% of their mean size.", "parts_in_r²SCAN_eV": {"initial_state": -1.8, "screening": -0.07}, "alignment_and_images_included_in_r²SCAN_eV": -0.56, "reference_sites_in_r²SCAN": [{"neighbours": "1 Si at 1.62 Å and 2 Hf at 2.12 to 2.26 Å", "Bader_charge_e": -1.48}]}], "structure_in_r²SCAN": {"shape": "One Si lies 0.39 Å from an 8-fold site of Hf, with 4 O at 1.89 to 2.44 Å.", "largest_force_eV_per_Å": 0.02, "nearest_and_most_shifted_atoms": {"columns": "atom, x, y and z (Å from the defect's middle), Bader charge (e), and initial-state shift (eV; Hf 4f, O 1s and Si 2p) from its own site in the perfect crystal, or for one of the defect's own atoms from its reference", "rows": ["Si1 0.000 0.000 0.000 +1.73 -1.80", "O2 1.836 0.102 0.440 -1.58 -0.31", "O3 -0.133 -1.886 -0.296 -1.58 -0.43", "O4 0.942 0.157 -1.889 -1.53 -0.57", "O5 -0.247 -1.082 2.174 -1.49 -1.11", "O6 -0.251 2.463 -0.273 -1.47 -1.67", "O7 -2.548 0.203 0.445 -1.47 -1.80", "O8 -1.650 0.202 -2.056 -1.48 -1.36", "O9 -0.269 1.578 2.243 -1.47 -1.47", "Si10 -0.319 0.223 -2.915 +3.19 -0.78", "Si11 -0.299 0.235 3.089 +3.19 -0.96", "Hf12 2.987 0.219 -1.425 +2.72 -0.45", "Si13 -0.268 -3.068 -1.404 +3.18 -0.42", "Si14 3.001 0.208 1.573 +3.18 -0.34", "Hf15 -0.284 -3.025 1.600 +2.72 -0.61", "O16 3.019 -1.864 -1.008 -1.48 -0.40", "Hf17 -3.535 0.235 -1.362 +2.72 -0.99", "Si18 -3.656 0.231 1.579 +3.18 -1.01"]}, "primitive_cell_Å": ["3.2906 3.2906 2.9854", "-3.2906 -3.2906 2.9854", "3.2906 -3.2906 -2.9854"], "supercell_matrix": [[3, 1, 1], [-1, 0, 2], [-2, -3, -2]], "nearest_image_Å": 13.7}, "run_times": ["r²SCAN relaxation in VASP, with core levels and a triplet's single point (180 atoms): 1,732 s on 16 vCPUs (AMD EPYC).", "r²SCAN relaxation of the perfect cell in VASP, with core levels (180 atoms): 632 s on 16 vCPUs (AMD EPYC).", "r²SCAN single point in VASP, and its Bader charges in critic2, 2 runs (180 atoms): 389 to 577 s each on 16 vCPUs (AMD EPYC, Intel Xeon).", "r²SCAN single points without a core hole and with each, in VASP, from a semilocal warm-up, 3 runs (180 atoms): 957 to 1,181 s each on 16 vCPUs (AMD EPYC, Intel Xeon).", "HSE06 single point without a core hole, in VASP, from a semilocal warm-up, 2 runs (180 atoms): 2,380 to 2,858 s each on 16 vCPUs (AMD EPYC).", "HSE06 single point with a core hole, in VASP, from a semilocal warm-up, 5 runs (180 atoms): 2,060 to 2,689 s each on 16 vCPUs (AMD EPYC, Intel Xeon).", "PBEsol single points without a core hole and with each, in VASP, from a semilocal warm-up, 3 runs (180 atoms): 499 to 712 s each on 16 vCPUs (AMD EPYC).", "PBEsol single point without a core hole, in VASP, from a semilocal warm-up (180 atoms): 259 s on 16 vCPUs (AMD EPYC)."]}